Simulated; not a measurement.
{"formula": "Sr3Sm2UN6", "space_group": "C2/m", "property": "relaxed structure and formation energy", "method": {"name": "r²SCAN", "program": "Our DFT code, and our DFT code for spin–orbit coupling", "known_error": "On compounds of Pa to Cm in our tests, with or without rVV10, it missed over 50 measured formation enthalpies by 0.07 to 0.08 eV per atom and 147 volumes by 2.2% on average. Its competing phases and elements may have used any of our builds. Put on one zero, their energies agreed within 0.13 meV per atom in nine of ten, but about one magnetic run in fifty ended in another state."}, "notes": ["A learned potential took the relaxation's first steps, and DFT finished it. No distortion of lower symmetry was looked for, except any that an order of spins or orbitals brings, so the crystal may be unstable against one.", "The values with spin–orbit coupling rest on a further run, with no atom moved. All the others leave it out. With Pa to Cm we haven't tested the coupling's effect on the formation energy against measurement, and it can differ much between functionals and between programs.", "The hull is built from a list of measured and predicted phases of these elements, in the same method. Most of those were relaxed by a learned potential and then loosely by DFT, which in a few left the potential's cell as it was.", "A label such as Sr1 counts that element's sites, in the structure's order.", "Our list of phases has no other structure of this formula, so none was compared.", "Sm is calculated as trivalent, with its 4f electrons held in the core, so their moment and levels are left out. Its PAW file is pslibrary's, regenerated with an added f projector that was set by agreement with VASP.", "In our tests against measurement, r²SCAN bound U₂N₃ too strongly, by 0.12 to 0.15 eV per atom, though it had UN's formation energy right.", "Uranium has no stable isotope, so this crystal is radioactive.", "The gap in r²SCAN is typically 20 to 30% too narrow, by our tests.", "With spin–orbit coupling a gap in r²SCAN is usually too narrow, so it needn't be nearer the real one than the gap without."], "structure": {"cell": {"a": 6.22, "b": 10.769, "c": 6.358, "beta": 109.09}, "sites": [["Sr", "2a", 0, 0, 0], ["Sr", "4g", 0, 0.3337, 0], ["Sm", "4h", 0, 0.1667, 0.5], ["U", "2d", 0, 0.5, 0.5], ["N", "4i", 0.2679, 0, 0.7061], ["N", "8j", 0.2202, 0.3491, 0.7079]], "relaxed_in": "r²SCAN", "before_relaxation": {"source": "a calculated one from the Alexandria database", "space_group": "C2/m", "cell": {"a": 6.253, "b": 10.828, "c": 6.387, "beta": 109.11}, "sites": [["Sr", "2a", 0, 0, 0], ["Sr", "4g", 0, 0.334, 0], ["Sm", "4h", 0, 0.1667, 0.5], ["U", "2d", 0, 0.5, 0.5], ["N", "4i", 0.2679, 0, 0.7052], ["N", "8j", 0.2199, 0.349, 0.7075]]}}, "values": {"formation_energy_eV_per_atom": -1.456, "energy_above_hull_meV_per_atom": 0, "band_gap_eV": 1.53, "gap_is_direct": false, "least_direct_gap_eV": 1.6, "density_g_per_cm3": 7.31, "volume_Å3_per_atom": 16.77, "magnetic_order_without_4f_moments": "none", "formation_energy_with_spin_orbit_eV_per_atom": -1.476, "band_gap_with_spin_orbit_eV": 1.35, "least_direct_gap_with_spin_orbit_eV": 1.37, "dimensions_of_bonding": 3, "is_polar": false, "nearest_neighbours_Å": {"U–N": 2.24, "Sm–N": 2.51, "Sr–N": 2.65}, "neighbours": {"Sr1": "6 N (4 at 2.65 and 2 at 2.88 Å) [SrN₆ octahedron, angles 76 to 104°]", "Sr2": "6 N (4 at 2.65 and 2 at 2.87 Å) [SrN₆ octahedron, angles 76 to 99°]", "Sm": "6 N at 2.51 Å, 3 U at 3.59 Å and 3 Sm at 3.59 Å [SmN₆ octahedron, angles 77 to 98°]", "U": "6 N (2 at 2.24 and 4 at 2.25 Å) and 6 Sm at 3.59 Å [UN₆ octahedron]", "N1": "1 U at 2.24 Å, 2 Sm at 2.51 Å and 3 Sr (2 at 2.65 and 1 at 2.88 Å)", "N2": "1 U at 2.25 Å, 2 Sm at 2.51 Å and 3 Sr (2 at 2.65 and 1 at 2.87 Å)"}, "shortest_distances_of_other_pairs_Å": {"Sr–Sr": 3.58, "Sr–Sm": 3.65, "Sr–U": 3.65}, "lowest_mixture_of_other_formulas": [{"formula": "Sr3UN4", "space_group": "P2/c", "share_of_atoms": 0.667, "formation_energy_eV_per_atom": -1.288, "structure_is_from": "Alexandria"}, {"formula": "SmN", "space_group": "Fm-3m", "share_of_atoms": 0.333, "formation_energy_eV_per_atom": -1.738, "structure_is_from": "the Materials Project"}], "energy_above_that_mixture_meV_per_atom": -17}, "notes_on_the_results": {"notes": ["Through its 6 N, each Sr shares edges with 6 Sr, 4 Sm and 2 U, and corners with 4 Sm and 2 U. Through its 6 N, Sm shares edges with 6 Sr, 3 Sm and 3 U, and corners with 6 Sr. Through its 6 N, U shares edges with 6 Sr and 6 Sm, and corners with 6 Sr.", "The formation energy is relative to fcc Sr (ferromagnetic in r²SCAN, unlike the real metal; the moments lower that metal by about 8 meV per Sr atom), rhombohedral Sm (with weak antiferromagnetic 5d moments in r²SCAN; another order or stacking of that metal may lie slightly lower), α-U and N₂ molecules.", "Formation energies here have false steps from one lanthanide to the next. The energy above the hull mostly cancels these steps. These calculations overstate the lanthanides' contraction. In our r²SCAN tests against measured cells, insulators' volumes were typically 2% too large with Pr or Nd and 1 to 2% too small with Dy to Tm, against 0.5% too large with Y, La or Lu. Sm's empty 4f level may really lie below the conduction band, and narrow the gap.", "No moments survive from a start with parallel spins.", "The band gap is indirect, from a point near k = (0, 0.5, 0) to a point near k = (0.65, 0, −0.32). The least direct gap lies at a point near k = (0.1, 1, 0.35). Here k is in the reciprocal axes of the conventional cell.", "The earlier builds can't add it with PAW files that hold 4f electrons in the core. The two runs' gaps are 1.36 eV with the coupling and 1.53 eV without it, and the gap that is given adds that change to the ground state's own."]}, "run_times": {"relaxation_and_ground_state": ["The learned potential PET-OMat, first guess at the structure, which DFT may not use (12 atoms): 10 s on 4 vCPUs (AMD EPYC).", "Our DFT code, r²SCAN single point, 2 runs (12 atoms): 25 s (192 k-points) and 32 s (60 k-points, spin-polarised) on 4 vCPUs (Intel Xeon).", "Our DFT code, r²SCAN relaxation (12 atoms, 60 k-points, 6 steps): 20 s on 16 vCPUs (Intel Xeon).", "Our DFT code, r²SCAN single point with band energies (12 atoms, 60 k-points, bands at 84 k-points): 9 s on 16 vCPUs (Intel Xeon).", "Our DFT code, r²SCAN single point with band energies, 2 runs (12 atoms, 60 k-points): 11 s (bands at 11 k-points) and 17 s (bands at 65 k-points) on 4 vCPUs (Intel Xeon).", "Our DFT code, r²SCAN single point with band energies (12 atoms, 32 k-points, bands at 13 k-points): 30 s on 4 vCPUs (Intel Xeon).", "Our DFT code, r²SCAN+SOC single point with band energies (12 atoms, 32 k-points, bands at 13 k-points, with a search for the band edges over many further k-points): 77 s on 4 vCPUs (Intel Xeon).", "Together these used 21 vCPU-minutes."]}}